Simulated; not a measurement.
{"formula": "Na2ZnSiO4", "space_group": "Pc", "property": "Bader charges", "method": {"name": "r²SCAN, with Bader's analysis of the density", "program": "our DFT code", "known_error": "In our tests on over 100 crystals, our DFT code's and VASP's mean charges of an element differed by 0.01 e in the median, and by about 0.3 e at most, in perchlorates, where our DFT code's match a calculation with all the electrons."}, "notes": ["A Bader charge is not an oxidation state: in a salt it's usually smaller, and in an alloy it also counts how the atoms share the space.", "Our own script averages the atoms' charges, and gives any maximum of the density on a bond between two like atoms of a non-metal or metalloid to those atoms.", "The remaining notes are on the crystal's structure and ground state.", "The gap in r²SCAN is typically 20 to 30% too narrow, by our tests."], "values": {"mean_charges_e": {"Na": 0.88, "Zn": 1.31, "Si": 3.3, "O": -1.59}, "mean_basin_volumes_Å3": {"Na": 8.7, "Zn": 11.1, "Si": 2.9, "O": 17.1}}, "structure": {"cell": {"a": 5.234, "b": 5.447, "c": 8.751, "beta": 126.93}, "sites": [["Na", "2a", 0, 0.1836, 0], ["Na", "2a", 0.2597, 0.3223, 0.7552], ["Zn", "2a", 0.496, 0.188, 0.5058], ["Si", "2a", 0.7392, 0.3128, 0.2532], ["O", "2a", 0.0711, 0.2092, 0.4471], ["O", "2a", 0.4563, 0.2896, 0.28], ["O", "2a", 0.6291, 0.1584, 0.0613], ["O", "2a", 0.7904, 0.3976, 0.7258]], "relaxed_in": "r²SCAN", "starting_structure": "a measured one from the Crystallography Open Database"}, "ground_state": {"method": "r²SCAN", "program": "our DFT code", "energy_above_hull_meV_per_atom": 0, "magnetic_order": "none"}, "run_times": {"this_property": ["Our DFT code, r²SCAN single point with Bader charges (16 atoms, 200 k-points): 11 s on 16 vCPUs (AMD EPYC)."]}}